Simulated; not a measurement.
{"formula": "BaAg2PbF8", "space_group": "I-4", "property": "effective masses", "method": {"name": "r²SCAN without spin–orbit coupling or phonons, as the bare bands' conductivity masses, averaged over each edge's carriers at 300 K", "program": "The DFT code and BoltzTraP2 26.3.1"}, "notes": ["A carrier's mass is the harmonic mean over directions.", "The distance to the next band is the least at one k-point, among the states within 0.1 eV of the edge.", "Spin–orbit coupling on its heavy atoms can change the masses markedly.", "The remaining notes are on the crystal's structure and ground state.", "r²SCAN puts Cu's and Ag's filled d levels too high, so such a compound's gap is typically 1 to 2 eV too narrow, and can close."], "caution": "Some of these results are doubtful; see the notes after them.", "values": {"electron_mass_mₑ": 0.6, "electron_masses_by_direction_mₑ": {"in the ab plane": 0.62, "along c": 0.57}, "electron_density_of_states_mass_mₑ": 0.58, "effective_density_of_conduction_states_at_300_K_per_cm3": 1.1e+19, "conduction_bottom_at": "Γ", "distance_to_the_next_conduction_band_eV": 3.59, "hole_mass_mₑ": 7.6, "hole_masses_by_direction_mₑ": {"in the ab plane": 6.5, "along c": 12}, "hole_density_of_states_mass_mₑ": 8.6, "effective_density_of_valence_states_at_300_K_per_cm3": 6.3e+20, "valence_top_at": "Γ", "distance_to_the_next_valence_band_eV": 0.05}, "structure": {"cell": {"a": 5.903, "c": 11.258}, "sites": [["Ag", "2a", 0, 0, 0], ["Ag", "2c", 0, 0.5, 0.25], ["Ba", "2b", 0, 0, 0.5], ["Pb", "2d", 0, 0.5, 0.75], ["F", "8g", 0.142, 0.3159, 0.9033], ["F", "8g", 0.2047, 0.2203, 0.6808]], "relaxed_in": "r²SCAN", "starting_structure": "a calculated one from the Alexandria database"}, "ground_state": {"method": "r²SCAN", "program": "dft", "energy_above_hull_meV_per_atom": 55, "magnetic_order": "none"}, "notes_on_the_results": {"notes": ["The gap of these bands, 0.77 eV, is well under HSE06's with spin–orbit coupling, 1.95, so their edges may be other states than the real ones, or have other shapes."], "on_the_method": {"known_error": "We have no test on bands as narrow as its holes', whose masses depend strongly on the functional, and whose real carriers often hop as small polarons."}}, "run_times": {"this_property": ["r²SCAN single point with band energies (12 atoms, 128 k-points, bands at 39 k-points): 26 s on 4 vCPUs (Intel Xeon).", "r²SCAN single point with band energies, 4 runs (12 atoms, 128 k-points): from 14 s (bands at 75 k-points) to 38 s (bands at 320 k-points) on 16 vCPUs (Intel Xeon), summing to 2.0 min.", "BoltzTraP2, band interpolation and Boltzmann transport (12 atoms, 5 bands, 318 irreducible k-points): 4 s on 4 vCPUs (Intel Xeon).", "Together these used 35 vCPU-minutes."]}}